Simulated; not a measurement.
{"series": "H on the dangling bonds in a stack of SiO₂ on strained Si₀.₇₅Ge₀.₂₅(001)", "what_changes": "the site", "about": "These values are gathered from the members' own records, and the series may have further members that aren't given here. A pair of members is compared in the methods that have both. The methods disagree on it if two put it in opposite orders, each by more than any stated margin, and it's otherwise too close to tell if one is within that margin. Signs are counted likewise. A percentage is null where the mean size is within the margin. Agreement between methods doesn't show that they're right.", "quantities": [{"quantity": "the binding energy against the free atoms or radicals, in eV, with the Fermi level at mid-gap in Si₀.₇₅Ge₀.₂₅", "methods_and_checks": ["Plane-wave PAW DFT, with waves that fade out about a cutoff of 510 eV and end at 561, the one k-point (¼, ¼, ¼) and 0.01 eV of Gaussian smearing. The meta-GGA r²SCAN and the screened hybrid HSE06 each relaxed all the atoms, at a fixed lattice. The learned potential PET-MAD proposed the forms. Each defect is in its lowest held charge, and a group such as OH is whole unless a note says otherwise. A layer's band edges are calculated apart, in the same functional on a k-mesh, and lined up by the potential at its inner atoms. They are the bulk material's, and lack a thin layer's confinement, though a monolayer's are those of the lone sheet. A crystal's have r²SCAN's shift from spin–orbit coupling, which nothing else has, and a glass's lie in the tails of its bands. Against 10 measured activation energies of H₂'s reaction with dangling bonds and of the H's loss, with zero-point terms, HSE06 was 0.35 eV off on average (16% of their size). That missed our marks, but beat predicting no change between like cases. The others' mean misses were: HISS 0.36 eV (17%), r²SCAN 0.39 eV (18%). At the Si and Ge of a channel, its barriers counted from H₂ in the gas were on average 0.33 eV too low (21%), and its energies to free an H atom 0.48 eV too high (18%). Some of the measured barriers count from H₂ dissolved in the oxide, which could move that first error by 0.1 eV (6%) either way. Those are all in Si, SiGe, SiC or SiO₂, and no other material's, passivant's or step's energy was checked. r²SCAN's anharmonic X–H stretches were on average 2.6% from 12 measured ones, some of them on free surfaces. That failed our check, as it did no better between like cases than predicting no change. Against 10 measured levels of dangling bonds at Si and SiC under SiO₂, HSE06 was 0.58 eV off on average (28% of the gap). That failed our check, as it did no better between like cases than predicting no change. On Si its +1/0 levels were on average 0.31 eV too low (28%), and its 0/−1 levels 0.13 eV too high (12%). On SiC those of a C adatom over a second-layer C, which may not be the measured centre, were 2.01 eV too high (62%). Against 46 measured levels of main-group defects in bulk crystals, placed in the middle of such stacks' channels, HSE06 gave a value for 43, and was 0.13 eV off on average (7% of the gap). That missed our marks, but beat predicting no change between like cases. Against 24 measured levels of transition metals placed likewise, HSE06 was 0.18 eV off on average (13% of the gap). That passed our check. Against 9 measured levels in insulators, which are less surely assigned, HSE06 gave a value for 7, and was 0.54 eV off on average (8% of the insulator's calculated gap), mostly too low. That missed our marks, but beat predicting no change between like cases. Against 36 measured valence offsets at insulators, HSE06 was 0.73 eV off on average (36% of their size), mostly too low. That missed our marks, but beat predicting no change between like cases. HSE06's isotropic hyperfine couplings were a median of 22% from 9 measured ones. That missed our marks, but beat predicting no change between like cases. On SiO₂ on strained Si₀.₇₅Ge₀.₂₅(001): The disorder of so small a cell leaves a built-in field of about 0.5 V/nm in the film, in HSE06, which shifts its levels with depth. The alloy's order has two planes of pure Si and two of half Ge in turn, which a trend with depth will follow. The three planes beside interface 2 have no Ge."], "members": [{"member": "a dangling bond on O, backed by one Si, at H115, 5.4 Å into the amorphous SiO₂ from interface 1, strained Si₀.₇₅Ge₀.₂₅(001) under SiO₂", "note": "At mid-gap HSE06 has the charge −1 when bare, and 0 with the passivant. Bare: In HSE06 charge 0 has a partly filled orbital.", "HSE06": 4.57, "HISS": 4.73, "r²SCAN": 4.43}, {"member": "a dangling bond on Si, backed by three O, at H113, 3.6 Å into the amorphous SiO₂ from interface 2, strained Si₀.₇₅Ge₀.₂₅(001) under SiO₂", "note": "Bare: In r²SCAN the search found a lower electronic state for charge −1, whose energy is given without a relaxation of its own. Bare: In charge 0 the atoms ended in different forms in HSE06 and r²SCAN, so part of their difference is one of structure.", "HSE06": 4.23, "HISS": 4.3, "r²SCAN": 4.21}, {"member": "a dangling bond on Si, backed by three Si, at H110, 0.8 Å into the Si₀.₇₅Ge₀.₂₅ from interface 2, strained Si₀.₇₅Ge₀.₂₅(001) under SiO₂", "HSE06": 3.36, "HISS": 3.43, "r²SCAN": 3.38}, {"member": "a dangling bond on Si, backed by two Si and one Ge (a centre of the Pb family), at H106, 0.9 Å into the Si₀.₇₅Ge₀.₂₅ from interface 1, strained Si₀.₇₅Ge₀.₂₅(001) under SiO₂", "HSE06": 3.43, "HISS": 3.51, "r²SCAN": 3.44}, {"member": "a dangling bond on Si, backed by two Si and one Ge (a model of the Pb1 centre), at H109, 1.0 Å into the Si₀.₇₅Ge₀.₂₅ from interface 1, strained Si₀.₇₅Ge₀.₂₅(001) under SiO₂", "HSE06": 3.32, "HISS": 3.39, "r²SCAN": 3.33}, {"member": "a dangling bond on Si, backed by two Si and one O, at H111, 0.8 Å into the Si₀.₇₅Ge₀.₂₅ from interface 2, strained Si₀.₇₅Ge₀.₂₅(001) under SiO₂", "HSE06": 3.33, "HISS": 3.39, "r²SCAN": 3.36}], "agreement": {"margin": 0.05, "all methods": {"on_each_member's_sign": {"agree": 6, "disagree": 0}, "on_each_pair's_order": {"agree": 12, "disagree": 0, "too_close_to_tell": 3}}, "HISS against HSE06": {"on_each_member's_sign": {"agree": 6, "disagree": 0}, "on_each_pair's_order": {"agree": 12, "disagree": 0, "too_close_to_tell": 3}, "mean_difference": 0.085, "mean_absolute_difference_as_percent_of_the_mean_size": 2.3, "mean_absolute_difference_in_changes_between_members_as_percent_of_their_mean_size": 5.9}, "r²SCAN against HSE06": {"on_each_member's_sign": {"agree": 6, "disagree": 0}, "on_each_pair's_order": {"agree": 12, "disagree": 0, "too_close_to_tell": 3}, "mean_difference": -0.015, "mean_absolute_difference_as_percent_of_the_mean_size": 1.0, "mean_absolute_difference_in_changes_between_members_as_percent_of_their_mean_size": 10.8}}}, {"quantity": "the energy that passivation takes up, in eV, with atoms exchanged with their elements and the Fermi level at mid-gap in Si₀.₇₅Ge₀.₂₅", "methods_and_checks": ["Plane-wave PAW DFT, with waves that fade out about a cutoff of 510 eV and end at 561, the one k-point (¼, ¼, ¼) and 0.01 eV of Gaussian smearing. The meta-GGA r²SCAN and the screened hybrid HSE06 each relaxed all the atoms, at a fixed lattice. The learned potential PET-MAD proposed the forms. Each defect is in its lowest held charge, and a group such as OH is whole unless a note says otherwise. A layer's band edges are calculated apart, in the same functional on a k-mesh, and lined up by the potential at its inner atoms. They are the bulk material's, and lack a thin layer's confinement, though a monolayer's are those of the lone sheet. A crystal's have r²SCAN's shift from spin–orbit coupling, which nothing else has, and a glass's lie in the tails of its bands. Against 10 measured activation energies of H₂'s reaction with dangling bonds and of the H's loss, with zero-point terms, HSE06 was 0.35 eV off on average (16% of their size). That missed our marks, but beat predicting no change between like cases. The others' mean misses were: HISS 0.36 eV (17%), r²SCAN 0.39 eV (18%). At the Si and Ge of a channel, its barriers counted from H₂ in the gas were on average 0.33 eV too low (21%), and its energies to free an H atom 0.48 eV too high (18%). Some of the measured barriers count from H₂ dissolved in the oxide, which could move that first error by 0.1 eV (6%) either way. Those are all in Si, SiGe, SiC or SiO₂, and no other material's, passivant's or step's energy was checked. r²SCAN's anharmonic X–H stretches were on average 2.6% from 12 measured ones, some of them on free surfaces. That failed our check, as it did no better between like cases than predicting no change. Against 10 measured levels of dangling bonds at Si and SiC under SiO₂, HSE06 was 0.58 eV off on average (28% of the gap). That failed our check, as it did no better between like cases than predicting no change. On Si its +1/0 levels were on average 0.31 eV too low (28%), and its 0/−1 levels 0.13 eV too high (12%). On SiC those of a C adatom over a second-layer C, which may not be the measured centre, were 2.01 eV too high (62%). Against 46 measured levels of main-group defects in bulk crystals, placed in the middle of such stacks' channels, HSE06 gave a value for 43, and was 0.13 eV off on average (7% of the gap). That missed our marks, but beat predicting no change between like cases. Against 24 measured levels of transition metals placed likewise, HSE06 was 0.18 eV off on average (13% of the gap). That passed our check. Against 9 measured levels in insulators, which are less surely assigned, HSE06 gave a value for 7, and was 0.54 eV off on average (8% of the insulator's calculated gap), mostly too low. That missed our marks, but beat predicting no change between like cases. Against 36 measured valence offsets at insulators, HSE06 was 0.73 eV off on average (36% of their size), mostly too low. That missed our marks, but beat predicting no change between like cases. HSE06's isotropic hyperfine couplings were a median of 22% from 9 measured ones. That missed our marks, but beat predicting no change between like cases. On SiO₂ on strained Si₀.₇₅Ge₀.₂₅(001): The disorder of so small a cell leaves a built-in field of about 0.5 V/nm in the film, in HSE06, which shifts its levels with depth. The alloy's order has two planes of pure Si and two of half Ge in turn, which a trend with depth will follow. The three planes beside interface 2 have no Ge."], "members": [{"member": "a dangling bond on O, backed by one Si, at H115, 5.4 Å into the amorphous SiO₂ from interface 1, strained Si₀.₇₅Ge₀.₂₅(001) under SiO₂", "note": "At mid-gap HSE06 has the charge −1 when bare, and 0 with the passivant. Bare: In HSE06 charge 0 has a partly filled orbital.", "HSE06": -2.3, "HISS": -2.46, "r²SCAN": -2.1}, {"member": "a dangling bond on Si, backed by three O, at H113, 3.6 Å into the amorphous SiO₂ from interface 2, strained Si₀.₇₅Ge₀.₂₅(001) under SiO₂", "note": "Bare: In r²SCAN the search found a lower electronic state for charge −1, whose energy is given without a relaxation of its own. Bare: In charge 0 the atoms ended in different forms in HSE06 and r²SCAN, so part of their difference is one of structure.", "HSE06": -1.97, "HISS": -2.04, "r²SCAN": -1.88}, {"member": "a dangling bond on Si, backed by three Si, at H110, 0.8 Å into the Si₀.₇₅Ge₀.₂₅ from interface 2, strained Si₀.₇₅Ge₀.₂₅(001) under SiO₂", "HSE06": -1.09, "HISS": -1.16, "r²SCAN": -1.04}, {"member": "a dangling bond on Si, backed by two Si and one Ge (a centre of the Pb family), at H106, 0.9 Å into the Si₀.₇₅Ge₀.₂₅ from interface 1, strained Si₀.₇₅Ge₀.₂₅(001) under SiO₂", "HSE06": -1.17, "HISS": -1.24, "r²SCAN": -1.11}, {"member": "a dangling bond on Si, backed by two Si and one Ge (a model of the Pb1 centre), at H109, 1.0 Å into the Si₀.₇₅Ge₀.₂₅ from interface 1, strained Si₀.₇₅Ge₀.₂₅(001) under SiO₂", "HSE06": -1.06, "HISS": -1.13, "r²SCAN": -1.0}, {"member": "a dangling bond on Si, backed by two Si and one O, at H111, 0.8 Å into the Si₀.₇₅Ge₀.₂₅ from interface 2, strained Si₀.₇₅Ge₀.₂₅(001) under SiO₂", "HSE06": -1.06, "HISS": -1.13, "r²SCAN": -1.03}], "agreement": {"margin": 0.05, "all methods": {"on_each_member's_sign": {"agree": 6, "disagree": 0}, "on_each_pair's_order": {"agree": 12, "disagree": 0, "too_close_to_tell": 3}}, "HISS against HSE06": {"on_each_member's_sign": {"agree": 6, "disagree": 0}, "on_each_pair's_order": {"agree": 12, "disagree": 0, "too_close_to_tell": 3}, "mean_difference": -0.085, "mean_absolute_difference_as_percent_of_the_mean_size": 5.9, "mean_absolute_difference_in_changes_between_members_as_percent_of_their_mean_size": 5.0}, "r²SCAN against HSE06": {"on_each_member's_sign": {"agree": 6, "disagree": 0}, "on_each_pair's_order": {"agree": 12, "disagree": 0, "too_close_to_tell": 3}, "mean_difference": 0.0817, "mean_absolute_difference_as_percent_of_the_mean_size": 5.7, "mean_absolute_difference_in_changes_between_members_as_percent_of_their_mean_size": 10.8}}}]}